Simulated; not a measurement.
{"formula": "BeSe", "space_group": "F-43m", "property": "relaxed structure and ground state", "method": {"name": "r²SCAN-L", "program": "VASP 6.6.1", "in_general": "The crystal is relaxed with density functional theory in VASP, a plane-wave PAW code, using r²SCAN-L, a meta-GGA functional that takes the density's Laplacian in place of the orbitals' kinetic energy, with spin. DFT starts from a learned potential's guess (PET-MAD or PET-OMat) where that lies near the starting structure, and from the starting structure too where the guess goes far. A few collinear magnetic orders are tried wherever a moment survives, and the relaxation keeps the starting symmetry unless such an order lowers it. All this is at 0 K, for perfectly ordered crystals, without zero-point energy, spin–orbit coupling, a Hubbard U or long-range dispersion forces. VASP gives the energies, forces and stresses, and our own optimiser moves the atoms and the cell, with the stress corrected for the finite cutoff. With moments it converges badly in VASP at these settings. In our tests on 16 small magnets a tenth of its runs failed, and only four crystals had a result after four or more hours on 16 CPUs. Four elements that it doesn't take here converged in it to energies that seem too low by over 0.1 eV per atom, and a compound could do the same.", "caveats": ["In our tests this functional took one or more elements, which it isn't run on, to energies that seem too low by over 0.1 eV per atom. A compound could do the same."]}, "structure": {"cell": {"a": 5.166}, "sites": [["Be", "4a", 0, 0, 0], ["Se", "4c", 0.25, 0.25, 0.25]], "relaxed_in": "r²SCAN-L", "starting_structure": "a calculated one from the Materials Project", "before_relaxation": {"space_group": "F-43m", "cell": {"a": 5.168}, "sites": [["Be", "4a", 0, 0, 0], ["Se", "4c", 0.25, 0.25, 0.25]]}}, "values": {"volume_Å3_per_atom": 17.23, "density_g_per_cm3": 4.24, "formation_energy_eV_per_atom": -0.888, "band_gap_eV": 3.04, "least_direct_gap_eV": 4.7, "magnetic_order": "none"}, "notes_on_the_results": {"notes": ["Relaxed BeSe: space group F-43m, 2 atoms in the primitive cell, 17.23 Å³ per atom, 4.24 g/cm³", "Neighbours: Be has 4 Se at 2.24 Å [BeSe₄ tetrahedron]. Se has 4 Be at 2.24 Å. The shortest Be–Be distance is 3.65 Å.", "Formation energy: −0.888 eV per atom, from hcp Be (space group P6_3/mmc) and trigonal Se (space group P3_121).", "Magnetism: no moments survive from a start with parallel spins.", "Band gap (r²SCAN-L): 3.04 eV, indirect, from Γ to X. The least direct gap is 4.70 eV, at Γ."]}, "run_times": {"this_calculation": ["VASP, r²SCAN-L single point, 2 runs (2 atoms): 23 s (8×8×8 k-mesh) and 27 s (5×5×5 k-mesh, spin-polarised, light settings) on 4 vCPUs (AMD EPYC).", "The learned potential PET-OMat, finite-difference Hessian to precondition DFT's relaxation (2 atoms): 9 s on 4 vCPUs (AMD EPYC).", "VASP, r²SCAN-L relaxation (2 atoms, 5×5×5 k-mesh, 3 steps): 41 s on 4 vCPUs (AMD EPYC).", "VASP, r²SCAN-L single point with band energies (2 atoms, 7×7×7 k-mesh, bands at 79 k-points): 42 s on 4 vCPUs (AMD EPYC).", "Together these used 9.5 vCPU-minutes."]}}